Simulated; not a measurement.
{"formula": "MnPt3", "space_group": "I4/mmm", "property": "phonon-limited electrical resistivity", "method": {"name": "Harmonic phonons and their coupling to each spin's electrons by linear response in PBEsol, without spin–orbit coupling, and then the Boltzmann equation with the spins held in the ground state's order, whose result our own script scales to the converged plasma energies", "program": "dft", "known_error": "It leaves out magnons and disorder of the spins, and in our tests it gave 0.24 to 0.79 times the measured resistivities of seven magnets that are ordered at 300 K, and Fe's current a polarisation of 21%, against 77% measured in a film (arXiv:2412.20531)."}, "notes": ["Its metals are perfectly ordered here, and a real alloy of them may not be. The resistivity is the ordered model's. Scattering by disorder is left out, and can far outweigh the phonons', so the disordered alloy's may be many times higher.", "The mesh of phonons stands for a supercell 12 Å wide.", "The resistivity that is given without an axis is the inverse of the conductivity's mean over directions, any mean free path is a mean too, and each plasma energy a root mean square.", "Magnons and disorder of the spins are left out. They add to the resistivity and mix the two spins' currents, the more so the nearer the ordering temperature is, which isn't calculated here. Spin–orbit coupling, which mixes the spins, is left out too, and may matter with Pt.", "A magnet's phonons are interpolated plainly, with no correction from the mesh for the Fermi surface, which can put λ a fifth or more off.", "These numbers are for spins that are held in order, which can itself make directions differ. If the real crystal orders only below 300 K, or not at all, then at 300 K its current isn't polarised, and any disordered moments may scatter more than the phonons do.", "It's in PBEsol since we don't run r²SCAN's linear response on magnets.", "The remaining notes are on the crystal's structure and ground state.", "r²SCAN can give a metal moments that are too large, or that the real one lacks, and can choose the wrong order."], "caution": "Some of these results are doubtful; see the notes after them.", "structure": {"cell": {"a": 3.916, "c": 15.664}, "sites": [["Mn", "4e", 0, 0, 0.1251], ["Pt", "4c", 0, 0.5, 0], ["Pt", "4d", 0, 0.5, 0.25], ["Pt", "4e", 0, 0, 0.3758]], "relaxed_in": "r²SCAN", "starting_structure": "a calculated one from the Alexandria database"}, "values": {"resistivity_300K_microohm_cm": 23, "resistivity_by_axis_300K_microohm_cm": {"a": 16, "c": 140}, "current_weighted_mean_free_path_300K_nm": 8.1, "size_of_the_currents_spin_polarisation_percent": 0, "carriers_by_spin": {"each": {"plasma_energy_eV": 2.6, "states_at_fermi_level_per_eV_per_atom": 0.4, "electron_phonon_coupling_lambda": 0.27, "transport_electron_phonon_coupling": 0.27}}}, "ground_state": {"method": "r²SCAN", "program": "dft", "energy_above_hull_meV_per_atom": 22, "magnetic_order": "antiferromagnetic"}, "notes_on_the_results": {"notes": ["The values aren't for the structure given, but for the one to which it relaxes again in PBEsol, where its volume is 3.1% smaller. The moments within its atoms' spheres are 12% below the ground state's.", "The two spins conduct alike along every direction, so the current isn't polarised.", "Any mean free path isn't scaled to the converged plasma energies, and its convergence wasn't checked. With an eighth of the points on the mesh for the Fermi surface, the resistivity differs by up to 15%. For any spin that carries much of the current, the full mesh's density of states is within 3% of the converged one. The phonons' own mesh wasn't refined. The phonons were calculated directly at none of the wavevectors that would double the magnetic cell, so an instability there could be missed.", "The remaining notes are on the crystal's structure and ground state.", "The crystal lies 22 meV per atom above another structure of this formula, a measured one (COD 1523341) in space group Pm-3m."]}, "run_times": {"this_property": ["PBEsol single point (16 atoms, 32 k-points, spin-polarised): 14 s on 4 vCPUs (Intel Xeon).", "PBEsol single point (16 atoms, 392 k-points, spin-polarised): 20 s on 16 vCPUs (Intel Xeon).", "PBEsol relaxation (16 atoms, 196 k-points, spin-polarised, 5 steps): 25 s on 16 vCPUs (Intel Xeon).", "PBEsol DFPT electron–phonon coupling with its ground state and Boltzmann resistivity (16 atoms, 243 k-points, 9-point q-mesh, 4,608-point fine k- and q-mesh, spin-polarised): 2.4 h on 60 vCPUs (Intel Xeon).", "Together these used 146 vCPU-hours."]}}